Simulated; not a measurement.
{"property": "core-level binding energies and their shifts (XPS)", "surface": "hydroxylated α-Al₂O₃(0001), with 15.3 bridging OH per nm²", "species": "Zr(NEtMe)4 (tetrakis(ethylmethylamido)zirconium), adsorbed whole. Its Zr is bonded to 1 O of the surface. It accepts 3 hydrogen bonds.", "structure_from": "r²SCAN+rVV10 in our DFT code relaxed it, after a search with a learned potential. It's the lowest structure found in which the adsorbate stays whole, and its reactions, which may lead lower, weren't searched for. In that functional it lies at -1.34 eV from the clean slab and the free adsorbate.", "series": ["Core levels after adsorption of compounds of Zr on hydroxylated α-Al₂O₃(0001), with 15.3 bridging OH per nm², changing the ligands", "Core levels after adsorption of the compounds M(NEtMe)4 on hydroxylated α-Al₂O₃(0001), with 15.3 bridging OH per nm², changing the central atom M", "Core levels after adsorption of Zr(NEtMe)4 on hydroxylated crystalline oxides, changing the oxide", "Core levels after adsorption of Zr(NEtMe)4 on the metals, nitrides and oxides that meet in selective deposition, changing the surface", "Core levels after adsorption of Zr(NEtMe)4 on α-Al₂O₃(0001), changing how the surface is ended"], "slab": "The slab was cut from the bulk crystal, with 4 Al–O₃–Al layers, of which the lowest is held. Each outer Al was replaced by three H. Its back is bare and relaxed. Here its cell has 49 Al, 84 O, 53 H, Zr, 12 C and 4 N in all, on 1.37 nm², which makes 0.73 of the added species per nm².", "definition": "A binding energy is the energy that takes one electron out of that atom's core shell, with the other electrons relaxed and the nuclei held, as in the main line of an X-ray photoelectron spectrum (XPS). It counts from the clean face's vacuum level, with the substrate's own lines held where they are on the clean face, as spectra are aligned in practice. A measured spectrum counts from the sample's Fermi level, and so lies several eV lower, so it's the distances between the lines here, the substrate's included, that compare with one. A shift is this line less the other, so that a positive one is a higher binding energy. Its initial-state part is the change in the depth of the shell's Kohn–Sham level without a hole, and its final-state part is the rest, which is negative where the hole is better screened. Satellites, multiplets and vibrations are left out.", "method": "Plane-wave PAW DFT in VASP 6.6.1, in r²SCAN, HSE06 and PBEsol, all on that one structure, with a cutoff of 450 eV, real-space projectors, Gaussian smearing of 0.05 eV, the Γ point, and the Coulomb kernel cut off across the vacuum. The PAW files are Al_GW, O, H, Zr_sv, C and N_GW. Each energy is the difference of two self-consistent total energies, with and without the hole (ΔSCF). The hole is spherical and has no spin, and the rest of the core is frozen. The runs have no spin. The electron leaves the slab. Our own classical correction turns the thin slab, with a hole in every cell, into a thick solid with one hole. It treats the hole as a charge in a layered dielectric (after Komsa and Pasquarello, Phys. Rev. Lett. 110, 095505, 2013), whose permittivity is the slab's own answer to a field in r²SCAN. With a hole the bands' fillings are held, with few or no empty bands, so VASP's warnings of too few bands and of their order are expected. The energy is minimised until a step gains under 3 meV, or for at most 16 steps (twice, if those still gain over 30), in PBEsol from the ground state's orbitals, and then in each other functional from the last one's. That aims at the state which grows out of the ground state, though where the hole pulls an empty level down, electrons can drift into it. Charges are Bader's, from critic2, and count the hole's own. They're only a rough guide to a shift, since a hole makes its atom's basin swell, and the border between two atoms of one element moves easily. So a species' gain of Bader electrons overstates what the hole draws from the slab, most of all where its atom is bonded to the surface. A bond here is a distance within about 0.4 Å of the sum of two covalent radii.", "scale": "The calculation gives only differences, so each functional is made to match one measured line of each element, which no shift depends on: Zr 3d5/2 at 178.8 eV from the Fermi level in zirconium (as given by the X-Ray Data Booklet), with HSE06 made to match r²SCAN on ZrCl4 gas instead; N 1s at 405.52 eV in NH3 gas (as given by Jana and Herbert, 2023); C 1s at 290.84 eV in CH4 gas (as given by Wang and Chong, 2025); O 1s at 539.9 eV in H2O gas (as given by Ozaki et al., 2016); Al 2p3/2 at 72.7 eV from the Fermi level in aluminium (as given by Preobrajenski et al., 2021), with HSE06 made to match r²SCAN on AlCl3 gas instead. ", "known_errors": "Our lab check was on OH, water and small molecules on oxides, half of them on TiO₂. r²SCAN missed 14 measured shifts between two lines of one element in one sample by 0.30 eV on average, or 11% of their mean size (HSE06 by 0.31 eV and PBEsol by 0.29 eV), and by 1.1 at most, and had the right sign in 14 of the 14 of 0.2 eV or more. It missed 4 distances between lines of unlike elements by 0.34 eV on average, or 0.16% (HSE06 by 0.26 eV and PBEsol by 0.53 eV), and by 0.5 at most. That met our own marks. It had no case like this one, with such a species on this sort of substrate, so these values' errors may be larger. A transition metal's own line in a compound is less sure: r²SCAN missed 6 measured shifts of Ti, Cr, Fe and Co between gases by 0.45 eV on average, or 18% (HSE06 by 0.30 eV). The scale of Zr and Al is set in a metallic crystal, and carries over to other materials less well. On such scales r²SCAN's binding energies of gases were off from measurements by -0.1 to +0.1 eV for Sn, -1.2 to -0.3 eV for Ti, -1.1 to -0.3 eV for Cr, +0.3 to +0.4 eV for Fe and +0.2 to +0.9 eV for Co (at most 0.3%), and no other element was tested. A distance between such a line and another element's has that error too, and shifts between like compounds should be surer. On the molecules by which we chose the PAW files, r²SCAN's shifts differed on average from those of all-electron PySCF, whose whole core relaxes, by 0.05 eV for Zr (2%; 4 molecules; 0.05 eV in the final-state part alone), 0.04 eV for N (1%; 8 molecules; 0.02 eV in the final-state part alone), 0.05 eV for C (1%; 10 molecules; 0.03 eV in the final-state part alone), 0.03 eV for O (2%; 8 molecules; 0.05 eV in the final-state part alone) and 0.15 eV for Al (6%; 6 molecules; 0.09 eV in the final-state part alone). In tests on a few insulators and semiconductors, a line moved by 0.03 eV on average and 0.16 at most with the holes twice as far apart, at the same coverage (21 holes, in PBEsol); by 0.03 eV on average and 0.10 at most with a thicker slab (9 holes, in PBEsol); by 0.01 eV on average and 0.08 at most with a finer k-mesh (15 holes, in PBEsol); by 0.03 eV on average and 0.13 at most with a cutoff of 600 eV and exact projectors (9 holes, in r²SCAN). Between our thin slabs of one compound, the distance of the substrate's own lines from each other varies by up to about 0.4 eV (0.7 in SrTiO₃). No shift of a surface species from a free molecule was checked against measurements, and such a one also has the error of the face's vacuum level. The lines are for this coverage, and include the field of the species in the other cells. In three PBEsol tests outside metals, a quarter of the coverage moved a line by 0.14 to 0.37 eV, or 14 to 27% of the species' change to the vacuum level. A line also depends on its structure: bonds 0.02 Å shorter moved one molecule's Hf 4f by 0.22 eV.", "substrate": {"about": "Its own lines are of a hole on one atom near the clean slab's middle, which is only 4 Å under its outermost atoms, moved by their initial-state shifts to the mean of that element's atoms there.", "binding_energy_eV": {"Al 2p3/2": {"r²SCAN": 77.52, "HSE06": 77.42, "PBEsol": 77.28}, "O 1s": {"r²SCAN": 534.24, "HSE06": 534.16, "PBEsol": 534.34}}, "standard_deviation_of_those_atoms'_levels_in_r²SCAN_eV": {"Al": 0.13, "O": 0.04}, "electronic_permittivity_in_the_slab's_middle_in_r²SCAN": 3.1, "change_of_the_vacuum_level_from_the_clean_face's_in_r²SCAN_eV": 0.22}, "lines": [{"line": "Zr 3d5/2", "atom": "Zr1", "which_is": "Zr in Zr(NEtMe)4, bonded to 4 N, and to O of the surface", "atoms_like_it_with_itself": 1, "bond_lengths_ang": {"N": [2.08, 2.1, 2.12, 2.13], "surface O": [2.7]}, "height_over_the_clean_face's_outermost_heavy_atom_ang": 2.8, "binding_energy_eV": {"r²SCAN": 184.79, "HSE06": 184.8, "PBEsol": 184.49}, "shifts": [{"from": "free Zr(NEtMe)4's Zr bonded to 4 N", "eV": {"r²SCAN": -0.36, "HSE06": -0.36, "PBEsol": -0.38}, "initial-state_part_in_r²SCAN_eV": 0.41, "final-state_part_in_r²SCAN_eV": -0.77}], "in_r²SCAN": {"bader_charge_without_and_with_the_hole_e": [2.36, 2.25], "species'_gain_of_bader_electrons_with_the_hole": 0.13, "correction_for_the_hole's_images_already_included_eV": 2.68}}, {"line": "N 1s", "atom": "N2", "which_is": "N in Zr(NEtMe)4, bonded to 2 C and Zr", "atoms_like_it_with_itself": 4, "bond_lengths_ang": {"C": [1.46, 1.46], "Zr": [2.13]}, "hydrogen_bonds": ["accepted from O, 1.86 Å from the H"], "height_over_the_clean_face's_outermost_heavy_atom_ang": 2.7, "binding_energy_eV": {"r²SCAN": 401.86, "HSE06": 401.9, "PBEsol": 402.04}, "shifts": [{"from": "free Zr(NEtMe)4's N bonded to 2 C and Zr", "eV": {"r²SCAN": -0.79, "HSE06": -0.77, "PBEsol": -0.79}, "initial-state_part_in_r²SCAN_eV": -0.07, "final-state_part_in_r²SCAN_eV": -0.72}], "in_r²SCAN": {"bader_charge_without_and_with_the_hole_e": [-1.27, -1.21], "species'_gain_of_bader_electrons_with_the_hole": 0.11, "range_of_the_like_atoms'_initial-state_shifts_from_this_one_eV": [-0.28, 0.25], "correction_for_the_hole's_images_already_included_eV": 2.64}}, {"line": "C 1s", "atom": "C3", "which_is": "C in Zr(NEtMe)4, bonded to 3 H and N", "atoms_like_it_with_itself": 4, "bond_lengths_ang": {"H": [1.1, 1.1, 1.1], "N": [1.46]}, "height_over_the_clean_face's_outermost_heavy_atom_ang": 2.9, "binding_energy_eV": {"r²SCAN": 289.71, "HSE06": 289.73, "PBEsol": 289.69}, "shifts": [{"from": "free Zr(NEtMe)4's C bonded to 3 H and N (the mean of 4 such atoms, at 290.77 eV in r²SCAN, which lie from 290.72 to 290.89)", "eV": {"r²SCAN": -1.06, "HSE06": -1.07, "PBEsol": -1.06}, "initial-state_part_in_r²SCAN_eV": -0.21, "final-state_part_in_r²SCAN_eV": -0.85}], "in_r²SCAN": {"bader_charge_without_and_with_the_hole_e": [0.34, -0.79], "species'_gain_of_bader_electrons_with_the_hole": 0.08, "range_of_the_like_atoms'_initial-state_shifts_from_this_one_eV": [-0.28, 0.22], "correction_for_the_hole's_images_already_included_eV": 2.63}}, {"line": "C 1s", "atom": "C4", "which_is": "C in Zr(NEtMe)4, bonded to 2 H, N and C", "atoms_like_it_with_itself": 4, "bond_lengths_ang": {"H": [1.09, 1.1], "N": [1.46], "C": [1.53]}, "height_over_the_clean_face's_outermost_heavy_atom_ang": 3.0, "binding_energy_eV": {"r²SCAN": 289.77, "HSE06": 289.81, "PBEsol": 289.79}, "shifts": [{"from": "free Zr(NEtMe)4's C bonded to 2 H, N and C", "eV": {"r²SCAN": -1.0, "HSE06": -1.01, "PBEsol": -1.01}, "initial-state_part_in_r²SCAN_eV": -0.15, "final-state_part_in_r²SCAN_eV": -0.85}], "in_r²SCAN": {"bader_charge_without_and_with_the_hole_e": [0.45, -0.7], "species'_gain_of_bader_electrons_with_the_hole": 0.08, "range_of_the_like_atoms'_initial-state_shifts_from_this_one_eV": [-0.24, 0.08], "correction_for_the_hole's_images_already_included_eV": 2.65}}, {"line": "C 1s", "atom": "C5", "which_is": "C in Zr(NEtMe)4, bonded to 3 H and C", "atoms_like_it_with_itself": 4, "bond_lengths_ang": {"H": [1.09, 1.09, 1.09], "C": [1.53]}, "height_over_the_clean_face's_outermost_heavy_atom_ang": 3.1, "binding_energy_eV": {"r²SCAN": 289.01, "HSE06": 289.02, "PBEsol": 289.01}, "shifts": [{"from": "free Zr(NEtMe)4's C bonded to 3 H and C", "eV": {"r²SCAN": -1.08, "HSE06": -1.08, "PBEsol": -1.08}, "initial-state_part_in_r²SCAN_eV": -0.26, "final-state_part_in_r²SCAN_eV": -0.82}], "in_r²SCAN": {"bader_charge_without_and_with_the_hole_e": [-0.05, -1.13], "species'_gain_of_bader_electrons_with_the_hole": 0.08, "range_of_the_like_atoms'_initial-state_shifts_from_this_one_eV": [-0.03, 0.15], "correction_for_the_hole's_images_already_included_eV": 2.64}}, {"line": "O 1s", "atom": "O6", "which_is": "surface O bonded to H and 2 Al, and to Zr of the species", "atoms_like_it_with_itself": 1, "bond_lengths_ang": {"H": [0.98], "Al": [1.87, 2.06], "species Zr": [2.7]}, "hydrogen_bonds": ["donated to O, 2.07 Å from the H", "donated to O, 2.09 Å from the H"], "height_over_the_clean_face's_outermost_heavy_atom_ang": 0.1, "binding_energy_eV": {"r²SCAN": 535.48, "HSE06": 535.43, "PBEsol": 535.42}, "shifts": [{"from": "the substrate's own line", "eV": {"r²SCAN": 1.24, "HSE06": 1.27, "PBEsol": 1.08}, "initial-state_part_in_r²SCAN_eV": 0.97, "final-state_part_in_r²SCAN_eV": 0.27}], "in_r²SCAN": {"bader_charge_without_and_with_the_hole_e": [-1.51, null], "correction_for_the_hole's_images_already_included_eV": 2.45}}], "agreement_of_the_functionals": {"shifts_whose_sign_they_agree_on": 6, "shifts_whose_sign_they_disagree_on": 0, "their_mean_span": "0.04 eV, or 5% of the shifts' mean size"}, "clean_face's_top_atoms'_binding_energies_in_r²SCAN_eV": ["O bonded to H and 2 Al, 0.0 Å deep: 535.89", "O bonded to 4 Al, 2.2 Å deep: 534.48"], "structure": {"about": "In Å, with z along the outward normal. The atoms with lines are numbered, and the rest of the species and the slab's nearest atoms follow.", "cell_ang": [[12.576, 0.0, 0.0], [-6.288, 10.891, 0.0], [0.0, 0.0, 24.0]], "atoms": ["Zr1 0.00 0.00 0.00", "N2 -2.12 -0.12 -0.13", "C3 -0.36 2.96 0.03", "C4 2.01 2.59 0.17", "C5 -4.57 0.24 0.26", "O6 -0.17 0.01 -2.70", "C -3.14 0.53 0.68", "C -2.21 -1.57 0.00", "H -4.75 0.58 -0.77", "H -4.79 -0.83 0.32", "H -5.27 0.75 0.92", "H -3.01 0.23 1.74", "H -2.98 1.62 0.65", "H -1.25 -2.04 -0.26", "H -2.45 -1.87 1.03", "H -2.92 -2.04 -0.69", "C -0.42 -1.89 3.79", "C 0.59 -1.10 2.96", "N 0.01 -0.10 2.08", "C -0.57 0.99 2.85", "H -1.15 -2.38 3.13", "H -0.97 -1.26 4.49", "H 0.09 -2.66 4.37", "H 1.30 -0.61 3.65", "H 1.17 -1.79 2.36", "H -1.37 0.66 3.52", "H -1.00 1.75 2.19", "H 0.20 1.49 3.46", "C 0.35 -3.86 0.38", "C 1.59 -3.02 0.15", "N 1.38 -1.58 -0.08", "C 2.64 -0.90 0.17", "H -0.27 -3.97 -0.52", "H -0.26 -3.47 1.20", "H 0.66 -4.87 0.64", "H 2.23 -3.12 1.04", "H 2.16 -3.44 -0.69", "H 2.53 0.19 0.05", "H 3.43 -1.22 -0.53", "H 3.01 -1.07 1.19", "C 2.34 2.60 1.66", "N 0.71 1.99 -0.15", "H 3.32 3.06 1.83", "H 2.36 1.58 2.06", "H 1.60 3.16 2.23", "H 2.80 2.08 -0.39", "H 2.02 3.63 -0.20", "H -0.33 3.75 -0.74", "H -0.33 3.45 1.02", "H -1.34 2.49 -0.05", "H 0.58 0.63 -2.82", "H -2.59 -0.16 -1.93", "Al 0.19 -1.50 -3.73", "H -0.68 -2.99 -2.05", "H 0.96 2.46 -1.99", "H 1.72 -1.75 -1.96", "H 3.06 0.14 -2.03", "Al -1.63 0.56 -4.05", "H -1.66 1.77 -1.97", "H 2.08 4.85 -1.98", "H -3.04 -2.47 -2.83", "H -5.04 -1.35 -2.01", "O -4.74 1.62 -2.85", "H 1.44 -3.98 -2.84", "O 5.17 -6.20 -2.84", "O 4.29 -1.54 -2.83", "H 3.99 -4.49 -2.03", "O -3.80 -3.08 -2.84", "H 5.93 -5.60 -2.82", "O 0.70 -4.61 -2.86", "O -2.78 -0.38 -2.88", "O -1.86 2.04 -2.87", "O 3.56 -4.19 -2.84", "O 1.73 -1.99 -2.90"]}, "run_times": ["the ground state of a slab in VASP, in PBEsol and then r²SCAN and then HSE06, with its answer to a field (203 atoms): 2,610 s on 16 vCPUs (AMD EPYC).", "a core hole of a slab in VASP, in PBEsol and then r²SCAN and then HSE06, 6 runs (203 atoms): 1,089 to 2,230 s each on 16 vCPUs (AMD EPYC, Intel Xeon)."]}